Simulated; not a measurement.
{"formula": "La6MgAl5", "space_group": "Cmmm", "property": "optical response and colour of a metal", "method": {"name": "r²SCAN", "program": "dft", "known_error": "In our tests on 21 metals, its reflectance near 633 nm missed the measured one by 4 percentage points in the median, but by 19 to 28 in copper, TiN and AuAl₂, and in an earlier test by 38 in VN."}, "notes": ["The spectrum is that of independent particles, without local fields or spin–orbit coupling. The free electrons' damping isn't calculated, but taken as 0.1 eV. The transitions between bands are smeared by 0.1 eV, and their lifetimes, which would smooth peaks and dips, are left out.", "A reflectance is a flat surface's at normal incidence, and the colour is that of its mirror reflection in daylight. They and ε are means over polarisations. The film is free-standing and has that mean ε, and the sunlight is AM1.5G. The sphere is far smaller than the wavelength, and a value for a range is a mean over photon energy. The dip is the lowest clear local minimum from 390 to 750 nm, and its place is only rough.", "r²SCAN misplaces the f levels of La, so the transitions from or to them are unreliable.", "The lowest plasmon is taken as the first energy at which ε₁ rises through zero with an ε₂ under 2, or under 5 if that zero is sharp. The strongest peak of energy loss can lie far higher. Over 8 eV ε₁ often grazes zero, so the plasmon can be many eV wide, and another zero could have counted. Its energy hasn't been tested against measurement."], "structure": {"cell": {"a": 5.432, "b": 16.327, "c": 7.655}, "sites": [["La", "4k", 0, 0, 0.2579], ["La", "8n", 0, 0.3294, 0.2511], ["Mg", "2b", 0.5, 0, 0], ["Al", "2c", 0.5, 0, 0.5], ["Al", "4i", 0, 0.159, 0], ["Al", "4j", 0, 0.1655, 0.5]], "relaxed_in": "r²SCAN", "starting_structure": "a calculated one from the Alexandria database"}, "values": {"unscreened_plasma_energy_of_free_electrons_eV": 2.46, "least_unscreened_plasma_energy_over_polarisations_eV": 2.33, "polarisation_of_plasmon_and_onset": "none, as they are those of the mean ε", "lowest_plasmon_eV": 11.78, "interband_onset_eV": null, "reflectance_percent": {"450 nm": 68, "550 nm": 58, "633 nm": 57, "650 nm": 58}, "permittivity_at_633_nm": {"ε1": -1.6, "ε2": 23}, "dip_in_reflectance": {"wavelength_nm": 600, "reflectance_percent": 55}, "interband_ε2": {"0.5 eV": 20, "0.75 eV": 21, "1 eV": 35, "1.25 eV": 47, "1.5 eV": 39, "2 eV": 22, "3 eV": 11, "5 eV": 3.8}, "plasmonic_quality_−ε1/ε2_at_633_nm": 0.07, "colour_CIELAB": {"L*": 81, "a*": 1, "b*": -8, "C*": 8}, "sunlight_absorbed_by_an_opaque_piece_percent": 39, "daylight_through_a_10_nm_film_percent": 18, "width_of_hyperbolic_range_eV": 0.0, "absorption_of_a_small_sphere_in_water_um2_per_um3": {"400 to 700 nm": 13, "700 to 1350 nm": 3.4}, "mean_interband_ε2_from_800_to_2500_nm": 33}, "ground_state": {"method": "r²SCAN", "program": "dft", "energy_above_hull_meV_per_atom": 65, "magnetic_order": "none"}, "notes_on_the_results": {"notes": ["The free electrons' plasma energy is 2.46 eV (2.3 along a, 2.5 along b and 2.5 along c). The mean ε₁ first rises through zero at 0.47 eV, but with an ε₂ of 27 that is too damped to count as a plasmon. The lowest zero that is sharp, or has little loss, is the plasmon at 11.78 eV.", "Up to 8 eV, the mean ε₂ of the transitions between bands has local peaks of 47 at 1.2 eV and 6.5 at 6.0 eV. It is already over 1 at 0.3 eV, the lowest energy that is looked at, so no onset is given. A clear window, in which it stays under 1 just above the plasmon, is looked for only where the plasmon lies under 5 eV.", "Between 0.5 and 5 eV, a small sphere of it in water absorbs with its most prominent peak at 4.80 eV, where its cross-section for each volume is 116 μm² per μm³ and ε is −2.0 + 3.6i. The sphere's plasmon needs ε₁ near −3.5 and a small ε₂.", "From 5.03 eV to 5.34 eV, ε₁ is negative for one polarisation and positive for another, and that is the widest of several such stretches. But to count as hyperbolic it has to be larger in size than ε₂ in both, and no such range is 0.05 eV wide. Within that stretch it comes nearest at 5.28 eV, where ε is 0.29 + 5.7i along a, 0.48 + 5.8i along b and −0.48 + 5.7i along c."]}, "run_times": {"this_property": ["r²SCAN single point with independent-particle optics (12 atoms, 200 k-points, 100-point k-mesh for the optics, 212 bands, k·p interpolation between the k-points): 3.1 min on 4 vCPUs (AMD EPYC)."]}}